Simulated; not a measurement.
{"formula": "Fe3Ir8", "space_group": "C2/m", "property": "Bader charges", "method": {"name": "r²SCAN, with Bader's analysis of the density", "program": "our DFT code", "known_error": "In our tests on over 100 crystals, our DFT code's and VASP's mean charges of an element differed by 0.01 e in the median, and by about 0.3 e at most, in perchlorates, where our DFT code's match a calculation with all the electrons."}, "notes": ["Sites are numbered by element in the order of the structure's list, and are given only where an element's atoms differ by 0.05 e or more.", "A Bader charge is not an oxidation state: in a salt it's usually smaller, and in an alloy it also counts how the atoms share the space.", "Our own script averages the atoms' charges, and gives any maximum of the density on a bond between two like atoms of a non-metal or metalloid to those atoms.", "Electrons between the atoms, as in an electride, count as an atom's unless the density has a maximum there.", "The values leave out spin–orbit coupling.", "The remaining notes are on the crystal's structure and ground state.", "r²SCAN puts the magnetic metals Cr, Fe and Co too low in energy beside many of their compounds, so one that has been made can seem unstable, most of all where that element is among its competing phases.", "r²SCAN can give a metal moments that are too large, or that the real one lacks, and can choose the wrong order."], "values": {"mean_charges_e": {"Fe": 0.82, "Ir": -0.31}, "charges_of_unlike_sites_e": {"Fe1": 0.86, "Fe2": 0.79, "Ir1": -0.29, "Ir2": -0.31, "Ir3": -0.37, "Ir4": -0.24}, "mean_basin_volumes_Å3": {"Fe": 9.2, "Ir": 15.4}}, "structure": {"cell": {"a": 8.487, "b": 3.79, "c": 9.718, "beta": 105.17}, "sites": [["Fe", "2a", 0, 0, 0], ["Fe", "4i", 0.0889, 0, 0.637], ["Ir", "4i", 0.1824, 0, 0.2736], ["Ir", "4i", 0.2735, 0, 0.909], ["Ir", "4i", 0.3629, 0, 0.5448], ["Ir", "4i", 0.4544, 0, 0.1819]], "relaxed_in": "r²SCAN", "starting_structure": "a calculated one from the Alexandria database"}, "ground_state": {"method": "r²SCAN", "program": "our DFT code", "energy_above_hull_meV_per_atom": 27, "magnetic_order": "ferrimagnetic"}, "run_times": {"this_property": ["Our DFT code, r²SCAN single point with Bader charges (11 atoms, 588 k-points, spin-polarised): 69 s on 16 vCPUs (AMD EPYC)."]}}